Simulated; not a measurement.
{"material": "NiSi on 4H-SiC(000-1)", "family": "contacts to silicon carbide", "design": {"semiconductor": "4H-SiC", "face": "(000-1)", "contact": "NiSi"}, "name": "NiSi on 4H-SiC(000-1)", "semiconductor": "4H-SiC", "semiconductor_face": "(000-1)", "contact": "NiSi", "contact_structure": "MnP type", "contact_space_group": "Pnma", "spin": "none, so any magnetic order is left out", "terminating_element": null, "segregated_element": null, "method": "Periodic cells of alternating semiconductor and contact, each with two interfaces and its own orientation of the contact, which takes the strain. The learned potential PET-MAD chose each cell's endings and arrangement. Our DFT code then relaxed all but the semiconductor's middle in r²SCAN (PAW, 480 eV). A barrier joins r²SCAN's Fermi level to the bulk's HSE06 band edges through the electrostatic potential in that middle, with spin–orbit coupling in the valence edge. It is the named face's, and the interface energy is the mean of that face's and the opposite one's. The interface energy is against the bulk semiconductor and the strained contact, whose strain energy is the learned potential's, at the chemical potentials given, and against the pure element for any added atoms. A relaxation has settled once its forces are under 0.12 eV/Å and the next step promises under 0.03 eV, or once they are under 0.35 eV/Å and two steps have gained under 0.03 eV.", "check_against_measurements": {"summary": "This method failed its comparison with measurements on such contacts. Against 8 published barriers of cleanly laid or reacted contacts on bare 6H-SiC, it was 0.39 eV off (root mean square), and 0.18 eV too high on average. Seven more, on oxygen-covered 3C-SiC, were 0.71 eV too low. Over all 15, the difference between two contacts was 0.51 eV off, which is worse than the 0.41 eV of predicting none, and had the right sign in only 12 of 23 pairs that differ by 0.2 eV or more. Most compounds, and interface energies, are unchecked. The calculated gaps are 0.11 to 0.14 eV under the measured ones in Hara's thesis (Kyoto University). So these values are this method's, and aren't known to be a real contact's.", "properties": {}}, "notes": ["on this polar face the barrier is rough, as the potential's slope in the semiconductor's middle is followed in a straight line to the face", "every interface is clean and at 0 K; the search lets the outer 3 to 4 Å of each crystal mix, which for a reactive metal can take up most or all of the contact, as that may be only 11 Å thick", "the search is short and can miss the lowest arrangement, and the barriers have no image lowering or band bending", "the k-mesh is shifted to leave out the zone's centre, so states at a band's very edge aren't sampled; a negative barrier means that the Fermi level lies in the band, and its size is rough", "VASP supplied the band edges' small steps from the k-mesh to the true extrema, and the spin–orbit shift", "the search could add or remove outer atoms, so the element that meets the contact needn't be the one that usually ends this face"], "electron_barrier_eV": 1.82, "hole_barrier_eV": 1.32, "hse06_band_gap_eV": 3.14, "interface_energy_J_per_m2": 1.95, "values_are": "means over the cells", "cells_without_a_result": 0, "barrier_standard_error_eV": 0.44, "barrier_standard_error_is": "from these cells' scatter", "chemical_potentials_against_the_elements_eV": {"Si": -0.36, "C": -0.36, "Ni": -0.6}, "cells": [{"contact_face": "(011)", "contact_strains_percent": [4.3, -5.3], "area_angstrom2": 32.8, "formula": "C32Ni22Si54", "electron_barrier_eV": 1.38, "hole_barrier_eV": 1.76, "interface_energy_J_per_m2": 1.8, "rough_electron_barrier_at_the_opposite_face_eV": 1.18, "k_mesh": [6, 4, 1], "largest_force_eV_per_angstrom": 0.101, "relaxation_settled": true, "thickest_mixed_layer_angstrom": 0.0, "contact_atoms": 40, "contact_atoms_over_3.6_angstrom_from_the_semiconductors": 26, "structure_from_the_learned_potential": {"lattice_angstrom": [[4.614, 2.664, 0.0], [-3.076, 5.327, 0.0], [-0.352, 1.994, 36.231]], "species": ["Si", "Si", "Si", "Si", "Ni", "Ni", "Ni", "Ni", "Si", "Si", "Ni", "Ni", "Si", "Si", "Si", "Si", "C", "C", "C", "C", "Si", "Si", "Si", "Si", "C", "C", "C", "C", "Si", "Si", "Si", "Si", "C", "C", "C", "C", "Si", "Si", "Si", "Si", "C", "C", "C", "C", "Si", "Si", "Si", "Si", "C", "C", "C", "C", "Si", "Si", "Si", "Si", "C", "C", "C", "C", "Si", "Si", "Si", "Si", "C", "C", "C", "C", "Si", "Si", "Si", "Si", "C", "C", "C", "C", "Si", "Si", "Si", "Si", "Ni", "Ni", "Ni", "Ni", "Si", "Si", "Si", "Si", "Ni", "Ni", "Ni", "Ni", "Si", "Si", "Si", "Si", "Ni", "Ni", "Ni", "Ni", "Si", "Si", "Si", "Si", "Ni", "Ni", "Ni", "Ni"], "cartesian_positions_angstrom": [[2.007, 6.548, -15.509], [2.934, 3.517, -15.468], [0.533, 3.863, -14.544], [1.471, 0.878, -14.518], [-0.389, 1.918, -13.82], [0.51, 5.989, -13.733], [-1.554, 4.126, -13.589], [2.25, 2.809, -13.431], [4.345, 2.55, -12.69], [2.314, 4.942, -12.571], [0.369, 3.834, -12.082], [-1.394, 6.229, -11.983], [1.572, 2.682, -10.455], [0.029, 5.34, -10.396], [3.034, 5.312, -10.368], [1.518, 7.986, -10.344], [-0.01, 3.538, -9.821], [-1.537, 6.223, -9.789], [3.068, 3.548, -9.732], [1.528, 6.223, -9.719], [0.005, 3.552, -7.892], [-1.53, 6.223, -7.88], [3.071, 3.551, -7.856], [1.535, 6.22, -7.846], [0.003, 1.779, -7.267], [-1.531, 4.444, -7.266], [1.532, 4.439, -7.251], [-0.005, 7.105, -7.239], [-0.002, 7.104, -5.344], [0.002, 1.779, -5.357], [1.535, 4.439, -5.35], [-1.534, 4.443, -5.356], [1.54, 6.217, -4.728], [1.536, 0.888, -4.724], [3.077, 3.555, -4.727], [-0.001, 3.552, -4.725], [1.538, 6.215, -2.832], [1.538, 0.888, -2.832], [3.076, 3.552, -2.832], [0.0, 3.552, -2.832], [3.076, 5.327, -2.209], [0.0, 5.327, -2.209], [0.0, 0.0, -2.209], [1.538, 2.664, -2.209], [3.076, 5.327, -0.315], [0.0, 5.327, -0.315], [0.0, 0.0, -0.315], [1.538, 2.664, -0.315], [1.538, 6.215, 0.315], [1.538, 0.888, 0.315], [3.076, 3.552, 0.315], [0.0, 3.552, 0.315], [1.538, 6.215, 2.203], [1.538, 0.888, 2.203], [3.076, 3.552, 2.203], [0.0, 3.552, 2.203], [0.0, 7.103, 2.826], [0.0, 1.776, 2.826], [1.538, 4.44, 2.826], [-1.538, 4.44, 2.826], [-0.003, 7.104, 4.705], [-0.002, 1.777, 4.736], [1.538, 4.431, 4.71], [-1.532, 4.444, 4.722], [1.533, 6.21, 5.312], [1.548, 0.896, 5.37], [3.065, 3.537, 5.36], [0.007, 3.559, 5.38], [1.526, 6.204, 7.17], [3.057, 3.522, 7.255], [1.557, 0.903, 7.268], [0.009, 3.565, 7.285], [3.065, 5.3, 7.773], [-3.064, 5.322, 7.784], [0.022, 5.355, 7.933], [1.512, 2.656, 7.976], [2.804, 5.541, 9.571], [-2.86, 4.994, 9.589], [0.267, 5.544, 9.901], [1.372, 2.613, 9.954], [-0.422, 3.671, 11.05], [3.285, 2.282, 11.123], [-1.683, 5.856, 11.264], [2.022, 4.415, 11.31], [-0.444, 1.604, 12.102], [2.005, 6.544, 12.238], [0.469, 3.891, 13.114], [2.636, 1.564, 13.142], [2.58, 3.717, 13.839], [-1.354, 4.993, 13.876], [0.539, 1.855, 14.227], [1.268, 5.82, 14.306], [4.243, 2.621, 15.048], [-1.225, 2.984, 15.059], [-0.393, 5.328, 15.954], [1.798, 3.057, 15.917], [0.889, 1.139, 16.724], [1.725, 5.166, 16.752], [-0.286, 3.329, 17.13], [0.411, 7.292, 17.117], [3.418, 4.083, 17.914], [-2.088, 4.461, 17.918], [1.828, 1.464, 18.797], [0.963, 4.5, 18.809], [0.05, 2.602, 19.643], [0.876, 6.602, 19.607], [-1.131, 4.789, 19.973], [2.643, 3.386, 19.954]]}, "structure_relaxed_in_r2scan": {"lattice_angstrom": [[4.614, 2.664, 0.0], [-3.076, 5.327, 0.0], [-0.341, 1.942, 36.256]], "species": ["Si", "Si", "Si", "Si", "Ni", "Ni", "Ni", "Ni", "Si", "Si", "Ni", "Ni", "Si", "Si", "Si", "Si", "C", "C", "C", "C", "Si", "Si", "Si", "Si", "C", "C", "C", "C", "Si", "Si", "Si", "Si", "C", "C", "C", "C", "Si", "Si", "Si", "Si", "C", "C", "C", "C", "Si", "Si", "Si", "Si", "C", "C", "C", "C", "Si", "Si", "Si", "Si", "C", "C", "C", "C", "Si", "Si", "Si", "Si", "C", "C", "C", "C", "Si", "Si", "Si", "Si", "C", "C", "C", "C", "Si", "Si", "Si", "Si", "Ni", "Ni", "Ni", "Ni", "Si", "Si", "Si", "Si", "Ni", "Ni", "Ni", "Ni", "Si", "Si", "Si", "Si", "Ni", "Ni", "Ni", "Ni", "Si", "Si", "Si", "Si", "Ni", "Ni", "Ni", "Ni"], "cartesian_positions_angstrom": [[2.016, 6.575, -15.523], [2.924, 3.565, -15.519], [0.552, 3.871, -14.547], [1.487, 0.876, -14.483], [-0.386, 1.92, -13.866], [0.543, 5.988, -13.754], [-1.541, 4.123, -13.596], [2.289, 2.815, -13.491], [4.362, 2.564, -12.708], [2.341, 4.932, -12.585], [0.413, 3.839, -12.097], [-1.35, 6.264, -11.987], [1.562, 2.674, -10.444], [0.018, 5.328, -10.399], [3.01, 5.296, -10.364], [1.507, 7.982, -10.37], [-0.029, 3.524, -9.814], [-1.549, 6.211, -9.777], [3.064, 3.537, -9.718], [1.516, 6.224, -9.718], [-0.003, 3.546, -7.896], [-1.536, 6.218, -7.884], [3.066, 3.543, -7.856], [1.526, 6.218, -7.853], [-0.003, 1.774, -7.256], [-1.538, 4.439, -7.258], [1.525, 4.435, -7.246], [-0.011, 7.099, -7.23], [-0.006, 7.101, -5.347], [-0.001, 1.776, -5.357], [1.531, 4.436, -5.354], [-1.537, 4.439, -5.358], [1.538, 6.215, -4.723], [1.534, 0.886, -4.718], [3.074, 3.552, -4.722], [-0.002, 3.55, -4.72], [1.538, 6.215, -2.832], [1.538, 0.888, -2.832], [3.076, 3.552, -2.832], [0.0, 3.552, -2.832], [3.076, 5.327, -2.209], [0.0, 5.327, -2.209], [0.0, 0.0, -2.209], [1.538, 2.664, -2.209], [3.076, 5.327, -0.315], [0.0, 5.327, -0.315], [0.0, 0.0, -0.315], [1.538, 2.664, -0.315], [1.538, 6.215, 0.315], [1.538, 0.888, 0.315], [3.076, 3.552, 0.315], [0.0, 3.552, 0.315], [1.538, 6.215, 2.203], [1.538, 0.888, 2.203], [3.076, 3.552, 2.203], [0.0, 3.552, 2.203], [0.0, 7.103, 2.826], [0.0, 1.776, 2.826], [1.538, 4.44, 2.826], [-1.538, 4.44, 2.826], [-0.003, 7.103, 4.708], [0.001, 1.774, 4.74], [1.54, 4.431, 4.714], [-1.53, 4.443, 4.728], [1.534, 6.211, 5.309], [1.552, 0.894, 5.366], [3.068, 3.538, 5.352], [0.011, 3.558, 5.373], [1.533, 6.204, 7.173], [3.065, 3.527, 7.252], [1.563, 0.901, 7.271], [0.017, 3.561, 7.284], [3.073, 5.304, 7.763], [-3.059, 5.326, 7.776], [0.027, 5.349, 7.932], [1.528, 2.657, 7.963], [2.822, 5.562, 9.564], [-2.889, 4.972, 9.579], [0.279, 5.527, 9.894], [1.392, 2.62, 9.919], [-0.398, 3.632, 11.043], [3.275, 2.27, 11.123], [-1.712, 5.861, 11.274], [2.022, 4.428, 11.316], [-0.46, 1.583, 12.137], [2.019, 6.548, 12.239], [0.437, 3.908, 13.109], [2.622, 1.58, 13.139], [2.554, 3.733, 13.862], [-1.379, 5.026, 13.907], [0.534, 1.892, 14.271], [1.237, 5.842, 14.322], [4.228, 2.648, 15.051], [-1.254, 3.004, 15.049], [-0.391, 5.35, 15.985], [1.78, 3.059, 15.948], [0.877, 1.135, 16.753], [1.731, 5.17, 16.767], [-0.29, 3.339, 17.127], [0.4, 7.3, 17.12], [3.429, 4.092, 17.939], [-2.098, 4.456, 17.917], [1.833, 1.455, 18.825], [0.975, 4.482, 18.824], [0.064, 2.585, 19.67], [0.888, 6.597, 19.601], [-1.11, 4.777, 19.97], [2.652, 3.374, 19.98]]}}, {"contact_face": "(110)", "contact_strains_percent": [0.8, -4.3], "area_angstrom2": 32.8, "formula": "C32Ni20Si54", "electron_barrier_eV": 2.26, "hole_barrier_eV": 0.87, "interface_energy_J_per_m2": 2.1, "rough_electron_barrier_at_the_opposite_face_eV": 1.54, "k_mesh": [6, 4, 1], "largest_force_eV_per_angstrom": 0.055, "relaxation_settled": true, "thickest_mixed_layer_angstrom": 0.9, "contact_atoms": 38, "contact_atoms_over_3.6_angstrom_from_the_semiconductors": 23, "structure_from_the_learned_potential": {"lattice_angstrom": [[4.614, 2.664, 0.0], [-3.076, 5.327, 0.0], [-0.385, -2.168, 35.948]], "species": ["Ni", "Ni", "Si", "Ni", "Si", "Ni", "Si", "Si", "Ni", "Si", "Si", "Si", "Si", "C", "C", "C", "C", "Si", "Si", "Si", "Si", "C", "C", "C", "C", "Si", "Si", "Si", "Si", "C", "C", "C", "C", "Si", "Si", "Si", "Si", "C", "C", "C", "C", "Si", "Si", "Si", "Si", "C", "C", "C", "C", "Si", "Si", "Si", "Si", "C", "C", "C", "C", "Si", "Si", "Si", "Si", "C", "C", "C", "C", "Si", "Si", "Si", "Si", "C", "C", "C", "C", "Si", "Si", "Ni", "Si", "Si", "Ni", "Ni", "Si", "Si", "Ni", "Ni", "Si", "Si", "Ni", "Ni", "Si", "Si", "Ni", "Ni", "Si", "Si", "Ni", "Ni", "Si", "Si", "Ni", "Ni", "Si", "Si", "Ni", "Ni", "Si", "Si"], "cartesian_positions_angstrom": [[2.563, 2.939, -14.625], [-1.334, 4.287, -14.577], [0.956, 6.586, -14.14], [0.983, 4.441, -13.474], [3.306, 4.865, -13.435], [0.116, 0.49, -13.081], [1.45, 2.303, -12.696], [-0.822, 5.244, -12.489], [2.126, 6.273, -12.148], [0.029, 0.032, -10.51], [-1.514, 2.67, -10.388], [1.546, 2.651, -10.369], [-0.036, 5.317, -10.321], [1.523, 6.231, -9.818], [3.092, 3.555, -9.824], [0.015, 3.538, -9.738], [1.514, 0.893, -9.707], [3.086, 3.554, -7.895], [1.54, 6.227, -7.888], [0.003, 3.548, -7.854], [1.526, 0.888, -7.847], [1.545, 4.446, -7.271], [0.0, 7.109, -7.263], [-1.54, 4.436, -7.249], [-0.008, 1.776, -7.238], [0.002, 7.107, -5.357], [-0.004, 1.777, -5.346], [1.541, 4.443, -5.36], [-1.54, 4.439, -5.35], [1.537, 6.215, -4.724], [1.539, 0.889, -4.726], [3.074, 3.553, -4.723], [0.002, 3.554, -4.726], [1.538, 6.215, -2.832], [1.538, 0.888, -2.832], [3.076, 3.552, -2.832], [0.0, 3.552, -2.832], [3.076, 5.327, -2.209], [0.0, 5.327, -2.209], [0.0, 0.0, -2.209], [1.538, 2.664, -2.209], [3.076, 5.327, -0.315], [0.0, 5.327, -0.315], [0.0, 0.0, -0.315], [1.538, 2.664, -0.315], [1.538, 6.215, 0.315], [1.538, 0.888, 0.315], [3.076, 3.552, 0.315], [0.0, 3.552, 0.315], [1.538, 6.215, 2.203], [1.538, 0.888, 2.203], [3.076, 3.552, 2.203], [0.0, 3.552, 2.203], [0.0, 7.103, 2.826], [0.0, 1.776, 2.826], [1.538, 4.44, 2.826], [-1.538, 4.44, 2.826], [-0.006, 7.107, 4.72], [-0.001, 1.776, 4.738], [1.538, 4.434, 4.722], [-1.531, 4.436, 4.729], [1.53, 6.21, 5.331], [1.543, 0.881, 5.348], [3.069, 3.552, 5.363], [0.008, 3.556, 5.371], [1.525, 6.214, 7.213], [1.546, 0.911, 7.25], [3.039, 3.538, 7.286], [0.047, 3.543, 7.296], [4.599, 2.662, 7.789], [-1.533, 2.684, 7.816], [1.542, 2.634, 7.914], [0.014, 5.334, 7.92], [-2.792, 5.185, 9.62], [-1.642, 3.032, 9.64], [1.363, 2.006, 9.872], [-0.213, 5.564, 9.861], [1.98, 3.934, 10.793], [-0.218, 3.645, 11.269], [3.499, 2.175, 11.319], [0.424, 1.317, 11.768], [-2.252, 4.073, 12.304], [-0.726, 5.733, 12.763], [3.082, 4.512, 12.769], [0.854, 4.034, 13.241], [2.916, 2.402, 13.658], [0.68, 1.922, 14.132], [1.412, 5.987, 14.239], [-1.675, 5.03, 14.694], [-1.305, 2.402, 15.102], [0.22, 4.104, 15.587], [4.014, 2.842, 15.63], [1.777, 2.359, 16.094], [0.793, 6.072, 16.546], [-1.439, 5.591, 17.019], [2.366, 4.329, 17.059], [-0.721, 3.364, 17.536], [-0.369, 0.732, 17.964], [1.176, 2.444, 18.419], [1.902, 6.505, 18.496], [-0.334, 6.037, 18.986], [1.776, 4.402, 19.405], [-0.479, 3.926, 19.848], [3.322, 2.666, 19.945], [0.27, 1.651, 20.341], [-2.484, 4.35, 20.835]]}, "structure_relaxed_in_r2scan": {"lattice_angstrom": [[4.614, 2.664, 0.0], [-3.076, 5.327, 0.0], [-0.494, -2.096, 35.987]], "species": ["Ni", "Ni", "Si", "Ni", "Si", "Ni", "Si", "Si", "Ni", "Si", "Si", "Si", "Si", "C", "C", "C", "C", "Si", "Si", "Si", "Si", "C", "C", "C", "C", "Si", "Si", "Si", "Si", "C", "C", "C", "C", "Si", "Si", "Si", "Si", "C", "C", "C", "C", "Si", "Si", "Si", "Si", "C", "C", "C", "C", "Si", "Si", "Si", "Si", "C", "C", "C", "C", "Si", "Si", "Si", "Si", "C", "C", "C", "C", "Si", "Si", "Si", "Si", "C", "C", "C", "C", "Si", "Si", "Ni", "Si", "Si", "Ni", "Ni", "Si", "Si", "Ni", "Ni", "Si", "Si", "Ni", "Ni", "Si", "Si", "Ni", "Ni", "Si", "Si", "Ni", "Ni", "Si", "Si", "Ni", "Ni", "Si", "Si", "Ni", "Ni", "Si", "Si"], "cartesian_positions_angstrom": [[2.645, 2.922, -14.684], [-1.23, 4.286, -14.666], [1.058, 6.588, -14.208], [1.106, 4.446, -13.532], [3.468, 4.83, -13.551], [0.24, 0.468, -13.143], [1.494, 2.308, -12.746], [-0.669, 5.259, -12.518], [2.38, 6.279, -12.351], [0.011, -0.007, -10.512], [-1.577, 2.696, -10.418], [1.527, 2.652, -10.377], [-0.048, 5.327, -10.29], [1.491, 6.23, -9.748], [3.074, 3.561, -9.847], [-0.013, 3.534, -9.748], [1.487, 0.89, -9.721], [3.067, 3.555, -7.907], [1.514, 6.225, -7.863], [-0.015, 3.541, -7.861], [1.503, 0.888, -7.852], [1.526, 4.438, -7.263], [-0.027, 7.112, -7.254], [-1.555, 4.436, -7.245], [-0.029, 1.772, -7.237], [-0.013, 7.109, -5.354], [-0.016, 1.774, -5.347], [1.531, 4.438, -5.358], [-1.547, 4.438, -5.349], [1.528, 6.216, -4.727], [1.529, 0.888, -4.724], [3.066, 3.553, -4.719], [-0.006, 3.552, -4.725], [1.538, 6.215, -2.832], [1.538, 0.888, -2.832], [3.076, 3.552, -2.832], [0.0, 3.552, -2.832], [3.076, 5.327, -2.209], [0.0, 5.327, -2.209], [0.0, 0.0, -2.209], [1.538, 2.664, -2.209], [3.076, 5.327, -0.315], [0.0, 5.327, -0.315], [0.0, 0.0, -0.315], [1.538, 2.664, -0.315], [1.538, 6.215, 0.315], [1.538, 0.888, 0.315], [3.076, 3.552, 0.315], [0.0, 3.552, 0.315], [1.538, 6.215, 2.203], [1.538, 0.888, 2.203], [3.076, 3.552, 2.203], [0.0, 3.552, 2.203], [0.0, 7.103, 2.826], [0.0, 1.776, 2.826], [1.538, 4.44, 2.826], [-1.538, 4.44, 2.826], [-0.004, 7.105, 4.719], [-0.001, 1.772, 4.736], [1.537, 4.428, 4.719], [-1.532, 4.43, 4.725], [1.531, 6.203, 5.334], [1.547, 0.875, 5.342], [3.07, 3.551, 5.368], [0.007, 3.552, 5.37], [1.524, 6.203, 7.207], [1.55, 0.905, 7.234], [3.038, 3.532, 7.284], [0.044, 3.534, 7.285], [4.606, 2.652, 7.781], [-1.532, 2.682, 7.836], [1.536, 2.621, 7.903], [0.016, 5.323, 7.92], [-2.783, 5.251, 9.597], [-1.648, 3.019, 9.658], [1.391, 1.983, 9.905], [-0.229, 5.533, 9.838], [1.984, 3.912, 10.795], [-0.211, 3.636, 11.285], [3.541, 2.162, 11.307], [0.436, 1.309, 11.782], [-2.226, 4.073, 12.302], [-0.722, 5.728, 12.749], [3.112, 4.531, 12.782], [0.895, 4.053, 13.229], [2.934, 2.4, 13.62], [0.705, 1.933, 14.118], [1.412, 5.997, 14.246], [-1.668, 5.029, 14.679], [-1.278, 2.424, 15.09], [0.23, 4.128, 15.571], [4.032, 2.862, 15.617], [1.801, 2.382, 16.069], [0.797, 6.092, 16.542], [-1.438, 5.618, 16.999], [2.373, 4.347, 17.034], [-0.73, 3.392, 17.516], [-0.357, 0.776, 17.942], [1.174, 2.485, 18.383], [1.906, 6.548, 18.481], [-0.324, 6.082, 18.97], [1.759, 4.439, 19.383], [-0.488, 3.978, 19.816], [3.313, 2.718, 19.913], [0.255, 1.708, 20.32], [-2.49, 4.411, 20.812]]}}], "notes_on_the_results": {"notes": ["the chemical potentials given are in the middle of the range that the two crystals allow; the search could add or remove atoms at those, as if from a reservoir, and the interface energy includes what that gained; had the two crystals been their only source, with pure elements left over, the same cells would give about 2.0 J/m², or less if those elements reacted in turn"]}, "run_times": ["structure search with the learned potential PET-MAD, 2 runs (106 to 108 atoms): 794 to 820 s each on 16 vCPUs (AMD EPYC).", "r²SCAN relaxation in our DFT code, 2 runs (106 to 108 atoms): 69 to 79 s each on 16 vCPUs (AMD EPYC).", "r²SCAN single point in our DFT code (108 atoms): 244 s on 16 vCPUs (AMD EPYC).", "r²SCAN single point in our DFT code (106 atoms): 59 s on 16 vCPUs (AMD EPYC)."]}